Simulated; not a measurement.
{"formula": "La3Mg2Pd6", "space_group": "Im-3m", "property": "magnetic moments under pressure", "method": {"name": "r²SCAN, from cells of slightly less and more volume with the shape and atoms relaxed, at 0 K", "program": "dft", "known_error": "In our tests of r²SCAN on three strongly magnetic metals, the net moment's fall with pressure was within 12% of the measured one in two of them, but three times too small in YFe₂, and in 29 crystals whose d ln m/d ln V was 1 or more, another meta-GGA found no magnetic order in half, and typically differed by a factor of two in the rest."}, "caution": "The crystal's structure or ground state is in some doubt; see the notes after the results.", "structure": {"cell": {"a": 9.81}, "sites": [["La", "12e", 0.3027, 0, 0], ["Mg", "8c", 0.25, 0.25, 0.25], ["Pd", "24h", 0, 0.3365, 0.3365]], "relaxed_in": "r²SCAN", "starting_structure": "a calculated one from the Alexandria database"}, "values": {"log_moment_slope_with_log_volume": -3.45, "hydrostatic_bulk_modulus_GPa": 73.1}, "ground_state": {"method": "r²SCAN", "program": "dft", "energy_above_hull_meV_per_atom": 50, "magnetic_order": "ferromagnetic"}, "notes_on_the_results": {"notes": ["With 2% less and more volume (steps of 0.02 in ln V), and the shape and atoms relaxed, in the same magnetic order, the pressure changes by +1.51 and −1.41 GPa, which is a bulk modulus of 73.1 GPa.", "The integral of the spin density's size, which is 0.13 μB per atom, changes by +7.47% when squeezed and by −6.33% when stretched, so d ln m/d ln V is −3.45. The net moment changes by +0.092 and −0.076 μB per formula unit.", "The remaining notes are on the crystal's structure and ground state.", "DFT often gives a metal weak moments that the real one lacks, so this one's may not be real."]}, "run_times": {"this_property": ["r²SCAN relaxation in a fixed cell, 3 runs (22 atoms, 6×6×6 k-mesh, spin-polarised): from 55 s to 2.3 min (both of those: 3 steps) on 16 vCPUs (Intel Xeon), summing to 4.2 min."]}}